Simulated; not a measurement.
{"material": "HfO2 with Si on 3.12% of the cation sites and Ce on 3.12% of the cation sites, stress-free", "series": ["Fluorite oxides with 1 Si on cation sites and 1 Ce on cation sites, in a cell of 32 formula units, stress-free: the host changes", "HfO2 with 1 Si on cation sites and 1 X on cation sites, in a cell of 32 formula units, stress-free: the element X changes", "HfO2 with n Si on cation sites and n Ce on cation sites, in a cell of 32 formula units, stress-free: the number n changes"], "method": "Plane-wave PAW DFT in our DFT code, with static nuclei, in a neutral periodic cell of 32 formula units, Hf30SiCeO64. Structures were searched with the learned potential PET-MAD, which also proposed the steps, and relaxed on r²SCAN+rVV10's forces at the k-point (¼, ¼, ¼). Values in r²SCAN, PBEsol and LDA are each relaxed again in that functional, on its own lattice, and HSE06's are single points on the r²SCAN+rVV10 structures. Energies, gaps and charges are taken on four k-points that include Γ, after a search for lower electronic states, which also tries spin in the main method, and in the others if the gap is narrow. A gap is between the last filled and the first empty level there, a defect's included. The smooth cutoff is centred at 570 eV, or 510 eV in HSE06. The cell's edges are free and its angles held, but for the monoclinic phase's own. The polar phase's long axis is a, its polar and spacer layers alternate along b, and its polar axis is c. Space groups are those of the pure oxides. Each phase was tested for a plateau by relaxing its atoms further, towards 0.001 eV/Å, and then its cell if they moved, and any fall of over 0.5 meV per formula unit was kept. The cations are in one fixed quasi-random arrangement. Coordinations are Hoppe's effective ones, with their weighted bond lengths. The search for the tetragonal phase leans against forms in which Hf and Zr lose their eighth bond, and of two searches for a sevenfold phase, one that keeps it whole is preferred to one that half collapses. Two cells' levels are lined up by the mean electrostatic potential at their O atoms. There is no vibrational, surface or interface energy.", "known_errors": ["The checks against measurements give mean differences, for r²SCAN+rVV10 unless another method is named. Our marks were set beforehand. A value's is in brackets, and changes between compositions or stresses have to be within 50% of their size, with 80% going the right way.", "The polar phase's lattice constants, against measured ones of HfO2 with Ce, Y or Zr and of ZrO2: 0.6% off on 16 values (mark 1%). This met our marks.", "The HSE06 gap, against a film of Hf0.5Zr0.5O2: 6% too high on 1 value (mark 10%). This met our marks.", "The tetragonal phase's energy over the monoclinic's at 0 K, against the heats of that change in hot HfO2 and ZrO2: 28% too high on 2 values (mark 30%); the change is 98% off. This missed our marks.", "Whether the dopants with which one lab found a high remanent polarisation (Y, La, Sr, Ba, Nd, Sm and Er) favour polar over monoclinic HfO2, at 6.25%, more than those with a low one (Al, Ga, In, Mg, Co and Ni): 42 of 42 pairs go the right way. This met our marks. The order within either group wasn't tested.", "Which way HfO2's phases move with more Y, Sr, Ba, Mg or Ce, against experiment: 5 of 6 go the right way. This met our marks. The wrong one is Mg's.", "Other dopants weren't checked, nor the effects of vacancies or strain.", "VASP's r²SCAN+rVV10 differs by 6% on 23 energies (of 36 meV per formula unit on average).", "In undoped crystals, on 33 energies (of 47 meV per formula unit on average), the differences from the RPA are 6% for r²SCAN+rVV10, 33% for r²SCAN, 13% for PBEsol, 35% for LDA and 50% for HSE06.", "A doped cell's stress-free phases are searched twice, the second time harder. So a lower form may remain.", "Another quasi-random arrangement of the dopants changed 84 energies between phases by 24% on average, and 28 meV per formula unit at most."], "doubts": ["Some of these results are doubtful; see the notes after them."], "energy_over_the_polar_phase_meV_per_formula_unit": {"monoclinic (P2₁/c)": {"r²SCAN+rVV10": -35.8, "r²SCAN": -53.9, "PBEsol": -51.8, "LDA": -40.4, "HSE06": -64.6, "methods_agree_on_the_sign": "yes"}, "antipolar orthorhombic (Pbca)": {"r²SCAN+rVV10": -4.2, "r²SCAN": 0.6, "PBEsol": -0.4, "LDA": -2.8, "HSE06": 3.5, "methods_agree_on_the_sign": "no"}, "tetragonal (P4₂/nmc)": {"r²SCAN+rVV10": 6.3, "r²SCAN": 4.4, "PBEsol": 7.9, "LDA": 6.5, "HSE06": 0.7, "methods_agree_on_the_sign": "too close to tell"}, "non-polar orthorhombic (Pbcn)": {"r²SCAN+rVV10": 47.2, "r²SCAN": 8.1, "PBEsol": 45.9, "LDA": 98.2, "HSE06": -13.7, "methods_agree_on_the_sign": "no"}}, "lowest_of_these": {"r²SCAN+rVV10": "monoclinic", "r²SCAN": "monoclinic", "PBEsol": "monoclinic", "LDA": "monoclinic", "HSE06": "monoclinic"}, "r²SCAN+rVV10_over_the_polar_phase_in_two_other_quasi_random_arrangements_searched_once_meV_per_formula_unit": [{"monoclinic": -36.8, "antipolar": -6.1, "tetragonal": 4.0, "Pbcn": 39.3}, {"monoclinic": -39.1, "antipolar": -3.4, "tetragonal": 7.7, "Pbcn": 42.2}], "changes": {"from": "HfO2, stress-free", "the monoclinic (P2₁/c) phase's energy over the polar phase's, in meV per formula unit": {"r²SCAN+rVV10": 8.4, "r²SCAN": 7.8, "PBEsol": 9.0, "LDA": 9.2, "HSE06": 4.7, "methods_agree_on_the_sign": "yes"}, "the antipolar orthorhombic (Pbca) phase's energy over the polar phase's, in meV per formula unit": {"r²SCAN+rVV10": 15.6, "r²SCAN": 16.6, "PBEsol": 16.3, "LDA": 15.8, "HSE06": 16.9, "methods_agree_on_the_sign": "yes"}, "the tetragonal (P4₂/nmc) phase's energy over the polar phase's, in meV per formula unit": {"r²SCAN+rVV10": -75.0, "r²SCAN": -78.3, "PBEsol": -67.4, "LDA": -61.8, "HSE06": -76.5, "methods_agree_on_the_sign": "yes"}, "the non-polar orthorhombic (Pbcn) phase's energy over the polar phase's, in meV per formula unit": {"r²SCAN+rVV10": -18.7, "r²SCAN": -12.3, "PBEsol": -16.7, "LDA": -24.8, "HSE06": -9.6, "methods_agree_on_the_sign": "yes"}, "the polar phase's gap, in eV": {"r²SCAN+rVV10": -2.65, "r²SCAN": -2.68, "PBEsol": -2.34, "LDA": -2.27, "HSE06": -2.17, "methods_agree_on_the_sign": "yes"}, "the polar phase's last filled and first empty levels, in eV": {"HSE06": [0.06, -2.11]}}, "phases": {"polar orthorhombic (Pca2₁)": {"search": "PET-MAD relaxed 51 starts, of which 51 kept this phase, and r²SCAN+rVV10 refined 5.", "r²SCAN+rVV10": {"a_b_c_A": [5.25, 5.015, 5.047], "volume_per_cation_site_A3": 33.22, "by_element": {"Si": {"coordination": 5.6, "bond_A": 1.839, "bader_charge_e": 3.28}, "Hf": {"coordination": 6.6, "bond_A": 2.126, "bader_charge_e": 2.73}, "Ce": {"coordination": 6.7, "bond_A": 2.255, "bader_charge_e": 2.41}, "O": {"coordination": 3.3, "bond_A": 2.112, "bader_charge_e": -1.37}}, "mean_anion_shifts_from_fluorite_A": {"tetragonal_along_a": 0.367, "polar_along_c": 0.259, "antipolar_along_c": 0.279}, "rms_shift_from_the_pure_phase_A": 0.12}, "r²SCAN": {"a_b_c_A": [5.271, 5.027, 5.062]}, "PBEsol": {"a_b_c_A": [5.246, 5.015, 5.045]}, "LDA": {"a_b_c_A": [5.195, 4.975, 5.001]}, "gap_eV": {"r²SCAN+rVV10": 2.33, "r²SCAN": 2.3, "PBEsol": 2.04, "LDA": 2.1, "HSE06": 3.97}}, "monoclinic (P2₁/c)": {"search": "PET-MAD relaxed 59 starts, of which 59 kept this phase, and r²SCAN+rVV10 refined 3.", "r²SCAN+rVV10": {"a_b_c_A": [5.317, 5.102, 5.148], "angles_deg": [90.0, 90.0, 99.2], "volume_per_cation_site_A3": 34.47, "by_element": {"Si": {"coordination": 4.9, "bond_A": 1.788, "bader_charge_e": 3.28}, "Hf": {"coordination": 6.6, "bond_A": 2.121, "bader_charge_e": 2.72}, "Ce": {"coordination": 6.5, "bond_A": 2.238, "bader_charge_e": 2.41}, "O": {"coordination": 3.3, "bond_A": 2.107, "bader_charge_e": -1.36}}}, "r²SCAN": {"a_b_c_A": [5.339, 5.12, 5.153], "angles_deg": [90.0, 90.0, 99.3]}, "PBEsol": {"a_b_c_A": [5.308, 5.101, 5.153], "angles_deg": [90.0, 90.0, 99.4]}, "LDA": {"a_b_c_A": [5.248, 5.052, 5.117], "angles_deg": [90.0, 90.0, 99.3]}, "gap_eV": {"r²SCAN+rVV10": 2.46, "r²SCAN": 2.43, "PBEsol": 2.18, "LDA": 2.24, "HSE06": 4.1}, "last_filled_and_first_empty_levels'_shifts_from_the_polar_phase_eV": {"HSE06": [0.01, 0.14]}}, "antipolar orthorhombic (Pbca)": {"search": "PET-MAD relaxed 51 starts, of which 51 kept this phase, and r²SCAN+rVV10 refined 4.", "r²SCAN+rVV10": {"a_b_c_A": [5.213, 4.996, 5.06], "volume_per_cation_site_A3": 32.94, "by_element": {"Si": {"coordination": 4.7, "bond_A": 1.77, "bader_charge_e": 3.27}, "Hf": {"coordination": 6.8, "bond_A": 2.133, "bader_charge_e": 2.73}, "Ce": {"coordination": 6.7, "bond_A": 2.252, "bader_charge_e": 2.41}, "O": {"coordination": 3.3, "bond_A": 2.113, "bader_charge_e": -1.37}}}, "r²SCAN": {"a_b_c_A": [5.223, 5.01, 5.076]}, "PBEsol": {"a_b_c_A": [5.211, 4.995, 5.058]}, "LDA": {"a_b_c_A": [5.17, 4.954, 5.012]}, "gap_eV": {"r²SCAN+rVV10": 2.34, "r²SCAN": 2.3, "PBEsol": 2.08, "LDA": 2.13, "HSE06": 3.98}, "last_filled_and_first_empty_levels'_shifts_from_the_polar_phase_eV": {"HSE06": [0.08, 0.09]}}, "tetragonal (P4₂/nmc)": {"search": "PET-MAD relaxed 67 starts, of which 67 kept this phase, and r²SCAN+rVV10 refined 2.", "r²SCAN+rVV10": {"a_b_c_A": [5.2, 5.073, 5.053], "volume_per_cation_site_A3": 33.33, "by_element": {"Si": {"coordination": 4.0, "bond_A": 1.663, "bader_charge_e": 3.31}, "Hf": {"coordination": 6.6, "bond_A": 2.129, "bader_charge_e": 2.74}, "Ce": {"coordination": 7.5, "bond_A": 2.3, "bader_charge_e": 2.42}, "O": {"coordination": 3.2, "bond_A": 2.102, "bader_charge_e": -1.37}}, "rms_shift_from_the_pure_phase_A": 0.3, "share_of_Hf_and_Zr_with_eight_bonds_of_those_that_vacancies_allow": 0.4}, "r²SCAN": {"a_b_c_A": [5.222, 5.088, 5.065]}, "PBEsol": {"a_b_c_A": [5.194, 5.076, 5.053]}, "LDA": {"a_b_c_A": [5.139, 5.032, 5.011]}, "gap_eV": {"r²SCAN+rVV10": 2.49, "r²SCAN": 2.45, "PBEsol": 2.2, "LDA": 2.27, "HSE06": 4.08}, "last_filled_and_first_empty_levels'_shifts_from_the_polar_phase_eV": {"HSE06": [-0.1, 0.0]}}, "non-polar orthorhombic (Pbcn)": {"search": "PET-MAD relaxed 51 starts, of which 51 kept this phase, and r²SCAN+rVV10 refined 2.", "r²SCAN+rVV10": {"a_b_c_A": [5.674, 4.908, 5.181], "volume_per_cation_site_A3": 36.07, "by_element": {"Si": {"coordination": 5.8, "bond_A": 1.84, "bader_charge_e": 3.3}, "Hf": {"coordination": 5.8, "bond_A": 2.08, "bader_charge_e": 2.74}, "Ce": {"coordination": 5.8, "bond_A": 2.217, "bader_charge_e": 2.43}, "O": {"coordination": 2.9, "bond_A": 2.069, "bader_charge_e": -1.37}}}, "r²SCAN": {"a_b_c_A": [5.711, 4.906, 5.203]}, "PBEsol": {"a_b_c_A": [5.678, 4.909, 5.18]}, "LDA": {"a_b_c_A": [5.589, 4.895, 5.121]}, "gap_eV": {"r²SCAN+rVV10": 2.51, "r²SCAN": 2.45, "PBEsol": 2.25, "LDA": 2.34, "HSE06": 4.25}, "last_filled_and_first_empty_levels'_shifts_from_the_polar_phase_eV": {"HSE06": [-0.26, 0.01]}}}, "r²SCAN+rVV10_structure_of_the_polar_phase": {"cell_A": [[10.5, 0.0, 0.0], [0.0, 10.03, 0.0], [0.0, 0.0, 10.094]], "fractional_positions": {"Si": "0.0348 0.9943 0.0165", "Hf": "0.0161 0.0114 0.4958; 0.9848 0.2316 0.2368; 0.9769 0.2393 0.7528; 0.0152 0.5109 0.9971; 0.0091 0.5053 0.5067; 0.9854 0.7405 0.2503; 0.9843 0.7497 0.7533; 0.2386 0.0077 0.2490; 0.2236 0.0079 0.7568; 0.2626 0.2410 0.9986; 0.2666 0.2384 0.5029; 0.2308 0.5100 0.7476; 0.2656 0.7407 0.0023; 0.2636 0.7458 0.5040; 0.5138 0.0073 0.9978; 0.5154 0.0120 0.4997; 0.4886 0.2388 0.2469; 0.4809 0.2449 0.7493; 0.5175 0.5107 0.9958; 0.5171 0.5106 0.5000; 0.4872 0.7431 0.2517; 0.4813 0.7425 0.7496; 0.7347 0.0051 0.2472; 0.7285 0.0113 0.7457; 0.7630 0.2427 0.9954; 0.7691 0.2428 0.4932; 0.7361 0.5062 0.2480; 0.7348 0.5126 0.7488; 0.7678 0.7503 0.0028; 0.7671 0.7439 0.4997", "Ce": "0.2391 0.5005 0.2578", "O": "0.1373 0.1311 0.1183; 0.1188 0.1478 0.3721; 0.1323 0.1484 0.6312; 0.0832 0.1173 0.8848; 0.0666 0.3986 0.1668; 0.1771 0.4090 0.4501; 0.0610 0.4140 0.6878; 0.1801 0.4056 0.9248; 0.1289 0.6486 0.1239; 0.1117 0.6463 0.3820; 0.1311 0.6481 0.6280; 0.1163 0.6482 0.8761; 0.0639 0.9118 0.1706; 0.1823 0.9114 0.4259; 0.0654 0.9107 0.6728; 0.1774 0.9143 0.9460; 0.3880 0.1000 0.1244; 0.3688 0.1071 0.3738; 0.3816 0.1064 0.6248; 0.3536 0.1102 0.8734; 0.3196 0.3254 0.1730; 0.4256 0.3482 0.4195; 0.3163 0.3428 0.6780; 0.4312 0.3421 0.9294; 0.3921 0.6121 0.1218; 0.3721 0.6154 0.3819; 0.3823 0.6079 0.6258; 0.3639 0.6052 0.8751; 0.3161 0.8373 0.1835; 0.4322 0.8452 0.4312; 0.3103 0.8419 0.6849; 0.4277 0.8431 0.9267; 0.6388 0.1408 0.1230; 0.6181 0.1449 0.3725; 0.6322 0.1499 0.6224; 0.6014 0.1430 0.8747; 0.5678 0.4089 0.1752; 0.6793 0.4089 0.4258; 0.5659 0.4135 0.6794; 0.6824 0.4115 0.9240; 0.6392 0.6441 0.1229; 0.6185 0.6448 0.3735; 0.6338 0.6466 0.6233; 0.6146 0.6485 0.8734; 0.5684 0.9079 0.1763; 0.6829 0.9117 0.4276; 0.5616 0.9111 0.6776; 0.6821 0.9118 0.9275; 0.9042 0.0939 0.0955; 0.8689 0.1040 0.3616; 0.8826 0.1071 0.6143; 0.8381 0.1319 0.8524; 0.8170 0.3316 0.1785; 0.9327 0.3404 0.4196; 0.8181 0.3497 0.6658; 0.9271 0.3493 0.9247; 0.8858 0.6022 0.1272; 0.8645 0.6061 0.3767; 0.8834 0.6129 0.6286; 0.8658 0.6208 0.8777; 0.8169 0.8364 0.1839; 0.9328 0.8435 0.4282; 0.8162 0.8439 0.6809; 0.9420 0.8707 0.9389"}}, "notes_on_the_results": {"doubts": ["The cell that is listed as tetragonal is so only on average. It has distorted with the cell's own period, and only 40% of the Hf and Zr that could have eight bonds keep them. An undistorted tetragonal phase would lie higher."]}, "run_times": ["one phase's search with PET-MAD, and its r²SCAN+rVV10 relaxations in our DFT code, 20 runs (96 atoms): 173 to 934 s each on 8 vCPUs (AMD EPYC, AMD EPYC 9755, Intel Xeon).", "tighter r²SCAN+rVV10 relaxations of the phases in our DFT code, 15 runs (96 atoms): 72 to 132 s each on 8 vCPUs (AMD EPYC 9755).", "r²SCAN+rVV10 single points in our DFT code, with a search for lower electronic states and Bader charges (96 atoms): 3,439 s on 8 vCPUs (AMD EPYC 9755).", "the phases, bands and saddle relaxed again in r²SCAN, in our DFT code, with steps from PET-MAD (96 atoms): 2,762 s on 8 vCPUs (AMD EPYC 9755).", "tighter r²SCAN relaxations of the phases in our DFT code (96 atoms): 474 s on 8 vCPUs (AMD EPYC 9755).", "r²SCAN single points in our DFT code, with a search for lower electronic states (96 atoms): 1,181 s on 8 vCPUs (AMD EPYC 9755).", "the phases, bands and saddle relaxed again in PBEsol, in our DFT code, with steps from PET-MAD (96 atoms): 2,202 s on 8 vCPUs (AMD EPYC 9755).", "tighter PBEsol relaxations of the phases in our DFT code (96 atoms): 355 s on 8 vCPUs (AMD EPYC 9755).", "PBEsol single points in our DFT code, with a search for lower electronic states (96 atoms): 800 s on 8 vCPUs (AMD EPYC 9755).", "the phases, bands and saddle relaxed again in LDA, in our DFT code, with steps from PET-MAD (96 atoms): 2,442 s on 8 vCPUs (AMD EPYC 9755).", "tighter LDA relaxations of the phases in our DFT code (96 atoms): 271 s on 8 vCPUs (AMD EPYC 9755).", "LDA single points in our DFT code, with a search for lower electronic states (96 atoms): 652 s on 8 vCPUs (AMD EPYC 9755).", "HSE06 single points in our DFT code, with a search for lower electronic states, 2 runs (96 atoms): 112 to 132 s each on one H100.", "r²SCAN+rVV10 single points in our DFT code, with a search for lower electronic states, 3 runs (96 atoms): 340 to 582 s each on 8 vCPUs (AMD EPYC 9755)."]}